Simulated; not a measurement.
{"formula": "PtZnSi", "space_group": "Pnma", "property": "electric field gradients and quadrupole couplings", "method": {"name": "r²SCAN", "program": "dft", "known_error": "These runs use's own PAW data, which differ from the ground state's."}, "notes": ["The gradients are for atoms at rest. Vzz is the tensor's principal value of largest size. A coupling is the size of eQVzz/h, for the isotope's tabulated quadrupole moment Q (Stone, IAEA, INDC(NDS)-0833, 2021).", "Spin–orbit coupling is left out, which can move the gradients at and beside Pt. In our tests it moved some heavy elements' by next to nothing, and Bi's in Bi₂Se₃ by over half.", "We haven't compared a gradient at Pt with measurement, so the known error doesn't cover it."], "caution": "Some of these results are doubtful; see the notes after them.", "structure": {"cell": {"a": 6.089, "b": 3.734, "c": 7.832}, "sites": [["Pt", "4c", 0.217, 0.25, 0.1515], ["Zn", "4c", 0.4577, 0.25, 0.8514], ["Si", "4c", 0.3397, 0.25, 0.4533]], "relaxed_in": "r²SCAN", "starting_structure": "a calculated one from the Alexandria database"}, "values": {"sites": {"Pt": {"Vzz_1e21_V_per_m2": -18.9, "asymmetry": 1.0}, "Zn": {"Vzz_1e21_V_per_m2": 1.9, "asymmetry": 0.74, "isotope": "67Zn", "quadrupole_coupling_size_MHz": 5.61, "highest_NQR_line_MHz": 1.55}, "Si": {"Vzz_1e21_V_per_m2": -2.31, "asymmetry": 0.56}}}, "ground_state": {"method": "r²SCAN", "program": "dft", "energy_above_hull_meV_per_atom": 37, "magnetic_order": "none"}, "notes_on_the_results": {"notes": ["By Löwdin's projections in the DFT code, Pt's d orbitals hold 9.08 electrons, and dxy + dx²−y² − (dxz + dyz)/2 − dz² is +0.10, with z along the axis of Vzz. These counts move charge from anions to cations, so they compare only between sites with like neighbours, and to about 0.03 electron. A positive imbalance makes Vzz more positive, but uneven p orbitals, which aren't counted, often outweigh it.", "The gradient at Pt is what is left of large parts that cancel.", "At Zn and Si, a coarser mesh of k-points may change the gradient by up to a quarter, or by 0.04 × 10²¹ V/m² where it is small.", "Where the asymmetry is near 1, Vzz's sign and axis say little.", "The remaining notes are on the crystal's structure and ground state.", "The crystal lies 37 meV per atom above another structure of this formula, one built by analogy with a form of PtBeSi, in space group Pnma too but with its atoms arranged differently."]}, "run_times": {"this_property": ["r²SCAN single point with electric field gradients (12 atoms, 1,040 k-points): 40 s on 4 vCPUs (Intel Xeon).", "r²SCAN single point with electric field gradients on a coarser k-mesh as a check (12 atoms, 500 k-points): 50 s on 4 vCPUs (Intel Xeon).", "r²SCAN single point (12 atoms, 500 k-points): 41 s on 4 vCPUs (AMD EPYC).", "Together these used 8.7 vCPU-minutes."]}}